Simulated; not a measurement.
{"material": "amorphous Ga₀.₉Zr₀.₁O₁.₅₅ on 4H-SiC", "family": "amorphous insulators on GaN and silicon carbide", "design": {"channel": "4H-SiC", "host": "Ga", "guest": "Zr", "share": 0.1, "nitrogen": 0}, "what": "one periodic stack of amorphous Ga₀.₉Zr₀.₁O₁.₅₅ and 4H-SiC(0001), with two interfaces", "formula": "Ga40Zr4C120H24O80Si120", "method": "Quenched from the melt with the learned potential PET-MAD, and partly relaxed in r²SCAN with the channel's inner planes held. The barriers use this stack's line-up, HSE06 edges for the channel, and dielectric-dependent PBE0 edges for the vibrating glass. The channel is two mirrored halves, whose backs are capped with hydrogen and face each other across a gap.", "check_against_measurements": {"summary": "Barriers for holes were compared with 18 photoemission values from three groups, mostly of simple oxides on GaN. A change of insulator within one group's values was 0.63 eV off, against 1.03 eV for predicting no change, but among the metal oxides alone it was hardly better than predicting no change. Barriers for electrons failed the same check (1.6 eV off, no better than no change), and oxynitrides, the interface's own dipole and the other properties are unchecked.", "properties": {"barrier for holes": {"bar": "missed, with an error in a change of 0.63 eV, where 0.5 was allowed and predicting no change gives 1.03", "least_change_taken_as_resolved": "0.65 eV"}}, "failed": {"barrier for electrons": "an error in a change of 1.63 eV, against a bar of 0.50 and 1.60 for predicting no change"}}, "known_limit": "Against 12 measured cases on GaN and SiC, ten of this method's conduction edges were within about 0.8 eV, as often high as low. MgO's was about 3 eV too low, and that of an oxide of Al and Ti 1.5 eV too high. So a change in the barrier for electrons between insulators was no better than predicting none.", "caveats": ["By our own rule, a cell is partly crystallised if its cations' strongest Bragg peak is over half a perfect crystal's. Glassy ones have 0.15 to 0.4 of it, and some lie between.", "The hybrid's gaps of these glasses can miss those of real films by about 2 eV either way. Silica's is 9.9 eV against a measured 8.9 (Afanas'ev and Stesmans, 2000), and MgO's barriers on GaN are 2.3 eV for holes and 0.1 for electrons, against a measured 1.2 and 2.8 (Supardan and colleagues, 2019)."], "quench_ps": 14.4, "partly_crystallised": false, "strongest_bragg_peak_of_the_cations": 0.296, "barriers_ev": {"electrons": -0.846, "holes": 2.629}, "r2scan_gap_at_one_k_point_ev": 1.586, "largest_force_left_ev_angstrom": 0.134, "structure_from_learned_potential": {"lattice_angstrom": [[9.228, 5.328, 0.0], [-9.228, 5.328, 0.0], [0.0, 0.0, 44.957]], "sites_fractional": [["Si", 0.0007, 0.5029, 0.6093], ["Si", 0.1651, 0.8329, 0.6098], ["Si", 0.0026, 0.0033, 0.6108], ["Si", 0.1648, 0.3356, 0.609], ["Si", 0.3321, 0.668, 0.609], ["Si", 0.3313, 0.1695, 0.6109], ["Si", 0.4962, 0.4995, 0.609], ["Si", 0.6637, 0.8307, 0.6102], ["Si", 0.5024, 0.0021, 0.6098], ["Si", 0.6654, 0.3347, 0.6089], ["Si", 0.832, 0.6673, 0.6099], ["Si", 0.8319, 0.1695, 0.6091], ["C", 0.1666, 0.6672, 0.595], ["C", 0.3338, 0.0028, 0.5969], ["C", 0.1668, 0.1697, 0.5957], ["C", 0.3317, 0.5013, 0.5954], ["C", 0.4992, 0.834, 0.5958], ["C", 0.4983, 0.3341, 0.5957], ["C", 0.6647, 0.6659, 0.5958], ["C", 0.8317, 0.9998, 0.597], ["C", 0.6657, 0.1685, 0.5951], ["C", 0.8334, 0.5014, 0.5958], ["C", 0.9985, 0.8345, 0.596], ["C", 0.9993, 0.3351, 0.5953], ["Si", 0.1666, 0.6667, 0.5534], ["Si", 0.3334, 0.0008, 0.5543], ["Si", 0.1667, 0.167, 0.5538], ["Si", 0.3329, 0.5001, 0.5534], ["Si", 0.4999, 0.8335, 0.5537], ["Si", 0.4994, 0.3332, 0.5537], ["Si", 0.6664, 0.6666, 0.5537], ["Si", 0.833, 0.9997, 0.5543], ["Si", 0.6663, 0.1668, 0.5534], ["Si", 0.8335, 0.5004, 0.5537], ["Si", 0.9996, 0.8336, 0.554], ["Si", 0.9999, 0.3336, 0.5535], ["C", 0.1667, 0.5, 0.5397], ["C", 0.3333, 0.8333, 0.5397], ["C", 0.1667, 1.0, 0.5397], ["C", 0.3333, 0.3333, 0.5397], ["C", 0.5, 0.6667, 0.5397], ["C", 0.5, 0.1667, 0.5397], ["C", 0.6667, 0.5, 0.5397], ["C", 0.8333, 0.8333, 0.5397], ["C", 0.6667, 1.0, 0.5397], ["C", 0.8333, 0.3333, 0.5397], ["C", 0.0, 0.6667, 0.5397], ["C", 0.0, 0.1667, 0.5397], ["Si", 0.1667, 0.5, 0.4976], ["Si", 0.3333, 0.8333, 0.4976], ["Si", 0.1667, 1.0, 0.4976], ["Si", 0.3333, 0.3333, 0.4976], ["Si", 0.5, 0.6667, 0.4976], ["Si", 0.5, 0.1667, 0.4976], ["Si", 0.6667, 0.5, 0.4976], ["Si", 0.8333, 0.8333, 0.4976], ["Si", 0.6667, 1.0, 0.4976], ["Si", 0.8333, 0.3333, 0.4976], ["Si", 0.0, 0.6667, 0.4976], ["Si", 0.0, 0.1667, 0.4976], ["C", 0.1667, 0.6667, 0.4835], ["C", 0.3333, 0.0, 0.4835], ["C", 0.1667, 0.1667, 0.4835], ["C", 0.3333, 0.5, 0.4835], ["C", 0.5, 0.8333, 0.4835], ["C", 0.5, 0.3333, 0.4835], ["C", 0.6667, 0.6667, 0.4835], ["C", 0.8333, 0.0, 0.4835], ["C", 0.6667, 0.1667, 0.4835], ["C", 0.8333, 0.5, 0.4835], ["C", 0.0, 0.8333, 0.4835], ["C", 0.0, 0.3333, 0.4835], ["Si", 0.1667, 0.6667, 0.4415], ["Si", 0.3333, 0.0, 0.4415], ["Si", 0.1667, 0.1667, 0.4415], ["Si", 0.3333, 0.5, 0.4415], ["Si", 0.5, 0.8333, 0.4415], ["Si", 0.5, 0.3333, 0.4415], ["Si", 0.6667, 0.6667, 0.4415], ["Si", 0.8333, 0.0, 0.4415], ["Si", 0.6667, 0.1667, 0.4415], ["Si", 0.8333, 0.5, 0.4415], ["Si", 0.0, 0.8333, 0.4415], ["Si", 0.0, 0.3333, 0.4415], ["C", 1.0, 0.5, 0.4277], ["C", 0.1667, 0.8333, 0.4277], ["C", 0.0, 0.0, 0.4277], ["C", 0.1667, 0.3333, 0.4277], ["C", 0.3333, 0.6667, 0.4277], ["C", 0.3333, 0.1667, 0.4277], ["C", 0.5, 0.5, 0.4277], ["C", 0.6667, 0.8333, 0.4277], ["C", 0.5, 1.0, 0.4277], ["C", 0.6667, 0.3333, 0.4277], ["C", 0.8333, 0.6667, 0.4277], ["C", 0.8333, 0.1667, 0.4277], ["Si", 1.0, 0.5, 0.3855], ["Si", 0.1667, 0.8333, 0.3855], ["Si", 0.0, 0.0, 0.3855], ["Si", 0.1667, 0.3333, 0.3855], ["Si", 0.3333, 0.6667, 0.3855], ["Si", 0.3333, 0.1667, 0.3855], ["Si", 0.5, 0.5, 0.3855], ["Si", 0.6667, 0.8333, 0.3855], ["Si", 0.5, 1.0, 0.3855], ["Si", 0.6667, 0.3333, 0.3855], ["Si", 0.8333, 0.6667, 0.3855], ["Si", 0.8333, 0.1667, 0.3855], ["C", 0.1667, 0.6667, 0.3715], ["C", 0.3333, 0.0, 0.3715], ["C", 0.1667, 0.1667, 0.3715], ["C", 0.3333, 0.5, 0.3715], ["C", 0.5, 0.8333, 0.3715], ["C", 0.5, 0.3333, 0.3715], ["C", 0.6667, 0.6667, 0.3715], ["C", 0.8333, 0.0, 0.3715], ["C", 0.6667, 0.1667, 0.3715], ["C", 0.8333, 0.5, 0.3715], ["C", 0.0, 0.8333, 0.3715], ["C", 0.0, 0.3333, 0.3715], ["H", 0.1667, 0.6667, 0.3477], ["H", 0.3333, 0.0, 0.3477], ["H", 0.1667, 0.1667, 0.3477], ["H", 0.3333, 0.5, 0.3477], ["H", 0.5, 0.8333, 0.3477], ["H", 0.5, 0.3333, 0.3477], ["H", 0.6667, 0.6667, 0.3477], ["H", 0.8333, 0.0, 0.3477], ["H", 0.6667, 0.1667, 0.3477], ["H", 0.8333, 0.5, 0.3477], ["H", 0.0, 0.8333, 0.3477], ["H", 0.0, 0.3333, 0.3477], ["Si", 0.0014, 0.5014, 0.9991], ["Si", 0.1658, 0.8347, 0.9987], ["Si", 0.0006, 0.0008, 0.0003], ["Si", 0.1704, 0.3355, 0.0002], ["Si", 0.3348, 0.6686, 0.9984], ["Si", 0.3347, 0.1677, 0.9997], ["Si", 0.5009, 0.5029, 0.9992], ["Si", 0.6675, 0.8377, 0.9997], ["Si", 0.4986, 0.0007, 0.998], ["Si", 0.6688, 0.3356, 0.9996], ["Si", 0.8336, 0.6703, 0.9984], ["Si", 0.8391, 0.1707, 1.0], ["C", 0.1685, 0.669, 0.013], ["C", 0.3342, 0.001, 0.0134], ["C", 0.1676, 0.1674, 0.0139], ["C", 0.3348, 0.5026, 0.0137], ["C", 0.5002, 0.8357, 0.0131], ["C", 0.5006, 0.3356, 0.0135], ["C", 0.6674, 0.6695, 0.0132], ["C", 0.8346, 0.0018, 0.014], ["C", 0.6679, 0.1664, 0.0129], ["C", 0.8351, 0.5042, 0.0133], ["C", 0.9997, 0.8342, 0.0137], ["C", 0.0034, 0.3361, 0.0142], ["Si", 0.1671, 0.6671, 0.0552], ["Si", 0.3337, 0.0001, 0.0555], ["Si", 0.1668, 0.1667, 0.0559], ["Si", 0.3336, 0.5007, 0.0557], ["Si", 0.4998, 0.8338, 0.0554], ["Si", 0.5, 0.3338, 0.0556], ["Si", 0.6668, 0.667, 0.0555], ["Si", 0.8335, 0.0002, 0.056], ["Si", 0.6666, 0.1662, 0.0553], ["Si", 0.8338, 0.5011, 0.0554], ["Si", 0.9998, 0.833, 0.0557], ["Si", 0.0006, 0.334, 0.0559], ["C", 0.1667, 0.5, 0.0699], ["C", 0.3333, 0.8333, 0.0699], ["C", 0.1667, 1.0, 0.0699], ["C", 0.3333, 0.3333, 0.0699], ["C", 0.5, 0.6667, 0.0699], ["C", 0.5, 0.1667, 0.0699], ["C", 0.6667, 0.5, 0.0699], ["C", 0.8333, 0.8333, 0.0699], ["C", 0.6667, 1.0, 0.0699], ["C", 0.8333, 0.3333, 0.0699], ["C", 0.0, 0.6667, 0.0699], ["C", 0.0, 0.1667, 0.0699], ["Si", 0.1667, 0.5, 0.112], ["Si", 0.3333, 0.8333, 0.112], ["Si", 0.1667, 1.0, 0.112], ["Si", 0.3333, 0.3333, 0.112], ["Si", 0.5, 0.6667, 0.112], ["Si", 0.5, 0.1667, 0.112], ["Si", 0.6667, 0.5, 0.112], ["Si", 0.8333, 0.8333, 0.112], ["Si", 0.6667, 1.0, 0.112], ["Si", 0.8333, 0.3333, 0.112], ["Si", 0.0, 0.6667, 0.112], ["Si", 0.0, 0.1667, 0.112], ["C", 0.1667, 0.6667, 0.126], ["C", 0.3333, 0.0, 0.126], ["C", 0.1667, 0.1667, 0.126], ["C", 0.3333, 0.5, 0.126], ["C", 0.5, 0.8333, 0.126], ["C", 0.5, 0.3333, 0.126], ["C", 0.6667, 0.6667, 0.126], ["C", 0.8333, 0.0, 0.126], ["C", 0.6667, 0.1667, 0.126], ["C", 0.8333, 0.5, 0.126], ["C", 0.0, 0.8333, 0.126], ["C", 0.0, 0.3333, 0.126], ["Si", 0.1667, 0.6667, 0.168], ["Si", 0.3333, 0.0, 0.168], ["Si", 0.1667, 0.1667, 0.168], ["Si", 0.3333, 0.5, 0.168], ["Si", 0.5, 0.8333, 0.168], ["Si", 0.5, 0.3333, 0.168], ["Si", 0.6667, 0.6667, 0.168], ["Si", 0.8333, 0.0, 0.168], ["Si", 0.6667, 0.1667, 0.168], ["Si", 0.8333, 0.5, 0.168], ["Si", 0.0, 0.8333, 0.168], ["Si", 0.0, 0.3333, 0.168], ["C", 1.0, 0.5, 0.1819], ["C", 0.1667, 0.8333, 0.1819], ["C", 0.0, 0.0, 0.1819], ["C", 0.1667, 0.3333, 0.1819], ["C", 0.3333, 0.6667, 0.1819], ["C", 0.3333, 0.1667, 0.1819], ["C", 0.5, 0.5, 0.1819], ["C", 0.6667, 0.8333, 0.1819], ["C", 0.5, 1.0, 0.1819], ["C", 0.6667, 0.3333, 0.1819], ["C", 0.8333, 0.6667, 0.1819], ["C", 0.8333, 0.1667, 0.1819], ["Si", 1.0, 0.5, 0.224], ["Si", 0.1667, 0.8333, 0.224], ["Si", 0.0, 0.0, 0.224], ["Si", 0.1667, 0.3333, 0.224], ["Si", 0.3333, 0.6667, 0.224], ["Si", 0.3333, 0.1667, 0.224], ["Si", 0.5, 0.5, 0.224], ["Si", 0.6667, 0.8333, 0.224], ["Si", 0.5, 1.0, 0.224], ["Si", 0.6667, 0.3333, 0.224], ["Si", 0.8333, 0.6667, 0.224], ["Si", 0.8333, 0.1667, 0.224], ["C", 0.1667, 0.6667, 0.2381], ["C", 0.3333, 0.0, 0.2381], ["C", 0.1667, 0.1667, 0.2381], ["C", 0.3333, 0.5, 0.2381], ["C", 0.5, 0.8333, 0.2381], ["C", 0.5, 0.3333, 0.2381], ["C", 0.6667, 0.6667, 0.2381], ["C", 0.8333, 0.0, 0.2381], ["C", 0.6667, 0.1667, 0.2381], ["C", 0.8333, 0.5, 0.2381], ["C", 0.0, 0.8333, 0.2381], ["C", 0.0, 0.3333, 0.2381], ["H", 0.1667, 0.6667, 0.2619], ["H", 0.3333, 0.0, 0.2619], ["H", 0.1667, 0.1667, 0.2619], ["H", 0.3333, 0.5, 0.2619], ["H", 0.5, 0.8333, 0.2619], ["H", 0.5, 0.3333, 0.2619], ["H", 0.6667, 0.6667, 0.2619], ["H", 0.8333, 0.0, 0.2619], ["H", 0.6667, 0.1667, 0.2619], ["H", 0.8333, 0.5, 0.2619], ["H", 0.0, 0.8333, 0.2619], ["H", 0.0, 0.3333, 0.2619], ["O", 0.8331, 0.19, 0.6451], ["Zr", 0.5832, 0.9857, 0.771], ["O", 0.4342, 0.9694, 0.7448], ["Ga", 0.1397, 0.1378, 0.6753], ["O", 0.1791, 0.0087, 0.9184], ["O", 0.1831, 0.3359, 0.9634], ["Ga", 0.8331, 0.02, 0.7132], ["Ga", 0.6628, 0.6477, 0.9359], ["O", 0.6571, 0.5066, 0.6893], ["Ga", 0.6858, 0.6875, 0.6733], ["Ga", 0.9882, 0.3282, 0.6715], ["O", 0.6739, 0.8525, 0.9629], ["Ga", 0.3362, 0.5133, 0.9372], ["Ga", 0.9564, 0.9172, 0.7735], ["O", 0.3471, 0.6698, 0.9619], ["O", 0.3114, 0.338, 0.9125], ["O", 0.5516, 0.5678, 0.8089], ["Ga", 0.6859, 0.341, 0.9254], ["Ga", 0.484, 0.6574, 0.7337], ["Ga", 0.846, 0.0377, 0.8279], ["O", 0.331, 0.1871, 0.6475], ["O", 0.167, 0.8491, 0.8483], ["O", 0.0124, 0.7081, 0.9063], ["Ga", 0.8112, 0.8596, 0.8773], ["O", 0.9882, 0.9812, 0.8509], ["Ga", 0.1426, 0.1336, 0.8274], ["O", 0.5091, 0.6738, 0.9178], ["O", 0.1618, 0.5093, 0.6914], ["O", 0.6456, 0.809, 0.6468], ["Zr", 0.179, 0.7326, 0.8866], ["O", 0.4804, 0.8011, 0.8013], ["Ga", 0.4486, 0.2197, 0.7871], ["O", 0.4978, 0.2012, 0.9106], ["Ga", 0.3751, 0.4239, 0.8288], ["O", 0.8325, 0.6879, 0.9614], ["O", 0.8165, 0.6551, 0.6463], ["O", 0.6237, 0.8185, 0.7537], ["O", 0.1059, 0.9579, 0.8019], ["O", 0.0043, 0.5081, 0.6463], ["O", 0.7647, 0.1345, 0.7466], ["O", 0.8079, 0.8715, 0.802], ["O", 0.3331, 0.8382, 0.6915], ["O", 0.9267, 0.3778, 0.8078], ["O", 0.88, 0.6366, 0.8093], ["O", 0.1407, 0.5782, 0.8586], ["Ga", 0.0145, 0.8311, 0.9362], ["Ga", 0.9787, 0.8137, 0.7106], ["Ga", 0.2979, 0.65, 0.7913], ["O", 0.3326, 0.6655, 0.6463], ["Zr", 0.9436, 0.2464, 0.7707], ["O", 0.8634, 0.1753, 0.9636], ["Ga", 0.9864, 0.3513, 0.9386], ["O", 0.0002, 0.4923, 0.9634], ["Ga", 0.1622, 0.6915, 0.6719], ["O", 0.3269, 0.1609, 0.9632], ["O", 0.483, 0.989, 0.961], ["O", 0.7329, 0.9638, 0.8607], ["O", 0.6526, 0.4923, 0.9125], ["O", 0.9887, 0.4776, 0.7543], ["O", 0.5276, 0.0046, 0.646], ["O", 0.4335, 0.0444, 0.7999], ["Ga", 0.8384, 0.0103, 0.9393], ["Ga", 0.1785, 0.1664, 0.939], ["O", 0.5162, 0.1852, 0.6913], ["O", 0.0181, 0.0153, 0.6462], ["Ga", 0.6742, 0.1667, 0.6734], ["O", 0.995, 0.1754, 0.6924], ["O", 0.2181, 0.2945, 0.8543], ["O", 0.4802, 0.4922, 0.6462], ["O", 0.516, 0.4206, 0.8552], ["Ga", 0.1258, 0.3038, 0.8892], ["O", 0.8341, 0.8398, 0.9169], ["Ga", 0.4963, 0.3363, 0.6715], ["O", 0.6644, 0.0006, 0.6936], ["Ga", 0.9815, 0.6222, 0.777], ["O", 0.9604, 0.2527, 0.8627], ["O", 0.9692, 0.7709, 0.7521], ["O", 0.5019, 0.5158, 0.9627], ["Ga", 0.0647, 0.4148, 0.8372], ["O", 0.7942, 0.7011, 0.8556], ["O", 0.6356, 0.3499, 0.8031], ["Ga", 0.3255, 0.499, 0.6706], ["O", 0.3631, 0.1862, 0.748], ["O", 0.4703, 0.4939, 0.747], ["O", 0.8327, 0.3406, 0.6897], ["O", 0.1571, 0.4641, 0.9139], ["O", 0.9992, 0.0029, 0.9631], ["Ga", 0.3595, 0.03, 0.9332], ["O", 0.1625, 0.3481, 0.6463], ["Ga", 0.763, 0.1499, 0.8845], ["Ga", 0.1458, 0.5048, 0.7325], ["O", 0.0143, 0.1635, 0.9179], ["O", 0.6586, 0.334, 0.6456], ["O", 0.1581, 0.8398, 0.9628], ["O", 0.8324, 0.3118, 0.9123], ["O", 0.9455, 0.0433, 0.7481], ["O", 0.314, 0.3238, 0.6933], ["O", 0.1755, 0.7266, 0.7915], ["O", 0.9936, 0.6612, 0.6943], ["Ga", 0.9751, 0.803, 0.8363], ["O", 0.4904, 0.6678, 0.6922], ["O", 0.2422, 0.4834, 0.8123], ["O", 0.1425, 0.3366, 0.7466], ["O", 0.8203, 0.8333, 0.6999], ["O", 0.7379, 0.1059, 0.8036], ["O", 0.148, 0.9939, 0.7018], ["Ga", 0.8258, 0.5046, 0.6752], ["O", 0.6737, 0.2161, 0.8595], ["O", 0.3627, 0.8666, 0.9109], ["O", 0.0097, 0.1623, 0.805], ["O", 0.317, 0.2534, 0.8063], ["O", 0.6897, 0.005, 0.9153], ["O", 0.6668, 0.3331, 0.9646], ["Ga", 0.7317, 0.265, 0.8226], ["Ga", 0.6181, 0.7445, 0.7935], ["Ga", 0.2506, 0.9048, 0.8105], ["O", 0.3141, 0.6477, 0.7492], ["Ga", 0.5033, 0.8463, 0.6729], ["O", 0.1629, 0.8213, 0.645], ["Ga", 0.477, 0.3545, 0.8944], ["Ga", 0.5098, 0.8477, 0.933], ["Zr", 0.3533, 0.0268, 0.713], ["Ga", 0.6845, 0.5314, 0.8298], ["Ga", 0.3121, 0.3251, 0.7374]]}, "structure_after_r2scan": {"lattice_angstrom": [[9.228, 5.328, 0.0], [-9.228, 5.328, 0.0], [0.0, 0.0, 44.957]], "sites_fractional": [["Si", 0.9993, 0.5003, 0.6092], ["Si", 0.1648, 0.8307, 0.6101], ["Si", 0.0021, 0.0004, 0.6109], ["Si", 0.1635, 0.3322, 0.6089], ["Si", 0.3309, 0.6652, 0.6089], ["Si", 0.3308, 0.1665, 0.6108], ["Si", 0.4956, 0.4966, 0.609], ["Si", 0.6632, 0.828, 0.6103], ["Si", 0.5018, 0.9994, 0.6099], ["Si", 0.6649, 0.3322, 0.6088], ["Si", 0.8315, 0.6649, 0.6099], ["Si", 0.8313, 0.1665, 0.6091], ["C", 0.1657, 0.6651, 0.5952], ["C", 0.3333, 0.0002, 0.5971], ["C", 0.1661, 0.1671, 0.5958], ["C", 0.331, 0.4988, 0.5955], ["C", 0.4986, 0.8314, 0.5959], ["C", 0.4979, 0.3318, 0.5958], ["C", 0.6642, 0.6636, 0.5959], ["C", 0.8313, 0.9974, 0.5972], ["C", 0.6652, 0.1661, 0.5953], ["C", 0.8325, 0.4991, 0.5958], ["C", 0.9983, 0.8322, 0.5962], ["C", 0.9984, 0.3328, 0.5955], ["Si", 0.1664, 0.6663, 0.5535], ["Si", 0.3334, 0.0003, 0.5543], ["Si", 0.1666, 0.1666, 0.5538], ["Si", 0.3328, 0.4997, 0.5534], ["Si", 0.4997, 0.833, 0.5537], ["Si", 0.4994, 0.3328, 0.5536], ["Si", 0.6664, 0.6662, 0.5537], ["Si", 0.8329, 0.9991, 0.5543], ["Si", 0.6662, 0.1664, 0.5534], ["Si", 0.8334, 0.5, 0.5536], ["Si", 0.9995, 0.8331, 0.5541], ["Si", 0.9998, 0.3333, 0.5534], ["C", 0.1667, 0.5, 0.5397], ["C", 0.3333, 0.8333, 0.5397], ["C", 0.1667, 1.0, 0.5397], ["C", 0.3333, 0.3333, 0.5397], ["C", 0.5, 0.6667, 0.5397], ["C", 0.5, 0.1667, 0.5397], ["C", 0.6667, 0.5, 0.5397], ["C", 0.8333, 0.8333, 0.5397], ["C", 0.6667, 1.0, 0.5397], ["C", 0.8333, 0.3333, 0.5397], ["C", 0.0, 0.6667, 0.5397], ["C", 0.0, 0.1667, 0.5397], ["Si", 0.1667, 0.5, 0.4976], ["Si", 0.3333, 0.8333, 0.4976], ["Si", 0.1667, 1.0, 0.4976], ["Si", 0.3333, 0.3333, 0.4976], ["Si", 0.5, 0.6667, 0.4976], ["Si", 0.5, 0.1667, 0.4976], ["Si", 0.6667, 0.5, 0.4976], ["Si", 0.8333, 0.8333, 0.4976], ["Si", 0.6667, 1.0, 0.4976], ["Si", 0.8333, 0.3333, 0.4976], ["Si", 0.0, 0.6667, 0.4976], ["Si", 0.0, 0.1667, 0.4976], ["C", 0.1667, 0.6667, 0.4835], ["C", 0.3333, 0.0, 0.4835], ["C", 0.1667, 0.1667, 0.4835], ["C", 0.3333, 0.5, 0.4835], ["C", 0.5, 0.8333, 0.4835], ["C", 0.5, 0.3333, 0.4835], ["C", 0.6667, 0.6667, 0.4835], ["C", 0.8333, 0.0, 0.4835], ["C", 0.6667, 0.1667, 0.4835], ["C", 0.8333, 0.5, 0.4835], ["C", 0.0, 0.8333, 0.4835], ["C", 0.0, 0.3333, 0.4835], ["Si", 0.1667, 0.6667, 0.4415], ["Si", 0.3333, 0.0, 0.4415], ["Si", 0.1667, 0.1667, 0.4415], ["Si", 0.3333, 0.5, 0.4415], ["Si", 0.5, 0.8333, 0.4415], ["Si", 0.5, 0.3333, 0.4415], ["Si", 0.6667, 0.6667, 0.4415], ["Si", 0.8333, 0.0, 0.4415], ["Si", 0.6667, 0.1667, 0.4415], ["Si", 0.8333, 0.5, 0.4415], ["Si", 0.0, 0.8333, 0.4415], ["Si", 0.0, 0.3333, 0.4415], ["C", 1.0, 0.5, 0.4277], ["C", 0.1667, 0.8333, 0.4277], ["C", 0.0, 0.0, 0.4277], ["C", 0.1667, 0.3333, 0.4277], ["C", 0.3333, 0.6667, 0.4277], ["C", 0.3333, 0.1667, 0.4277], ["C", 0.5, 0.5, 0.4277], ["C", 0.6667, 0.8333, 0.4277], ["C", 0.5, 1.0, 0.4277], ["C", 0.6667, 0.3333, 0.4277], ["C", 0.8333, 0.6667, 0.4277], ["C", 0.8333, 0.1667, 0.4277], ["Si", 1.0, 0.5, 0.3855], ["Si", 0.1667, 0.8333, 0.3855], ["Si", 0.0, 0.0, 0.3855], ["Si", 0.1667, 0.3333, 0.3855], ["Si", 0.3333, 0.6667, 0.3855], ["Si", 0.3333, 0.1667, 0.3855], ["Si", 0.5, 0.5, 0.3855], ["Si", 0.6667, 0.8333, 0.3855], ["Si", 0.5, 1.0, 0.3855], ["Si", 0.6667, 0.3333, 0.3855], ["Si", 0.8333, 0.6667, 0.3855], ["Si", 0.8333, 0.1667, 0.3855], ["C", 0.1667, 0.6667, 0.3715], ["C", 0.3333, 0.0, 0.3715], ["C", 0.1667, 0.1667, 0.3715], ["C", 0.3333, 0.5, 0.3715], ["C", 0.5, 0.8333, 0.3715], ["C", 0.5, 0.3333, 0.3715], ["C", 0.6667, 0.6667, 0.3715], ["C", 0.8333, 0.0, 0.3715], ["C", 0.6667, 0.1667, 0.3715], ["C", 0.8333, 0.5, 0.3715], ["C", 0.0, 0.8333, 0.3715], ["C", 0.0, 0.3333, 0.3715], ["H", 0.1667, 0.6667, 0.3477], ["H", 0.3333, 0.0, 0.3477], ["H", 0.1667, 0.1667, 0.3477], ["H", 0.3333, 0.5, 0.3477], ["H", 0.5, 0.8333, 0.3477], ["H", 0.5, 0.3333, 0.3477], ["H", 0.6667, 0.6667, 0.3477], ["H", 0.8333, 0.0, 0.3477], ["H", 0.6667, 0.1667, 0.3477], ["H", 0.8333, 0.5, 0.3477], ["H", 0.0, 0.8333, 0.3477], ["H", 0.0, 0.3333, 0.3477], ["Si", 0.0012, 0.4993, 0.9993], ["Si", 0.1661, 0.8338, 0.999], ["Si", 0.0003, 0.0003, 0.0009], ["Si", 0.1702, 0.3353, 0.0008], ["Si", 0.3353, 0.6678, 0.9991], ["Si", 0.3343, 0.1665, 0.0001], ["Si", 0.5011, 0.5013, 1.0], ["Si", 0.6675, 0.8362, 0.0003], ["Si", 0.4983, 0.9993, 0.9984], ["Si", 0.6685, 0.334, 0.0001], ["Si", 0.834, 0.6685, 0.9989], ["Si", 0.8377, 0.1686, 0.0008], ["C", 0.1682, 0.6678, 0.0129], ["C", 0.334, 1.0, 0.0134], ["C", 0.1675, 0.167, 0.014], ["C", 0.3351, 0.5017, 0.014], ["C", 0.5005, 0.8348, 0.0134], ["C", 0.5006, 0.3341, 0.0137], ["C", 0.6678, 0.6684, 0.0133], ["C", 0.8342, 0.0003, 0.0144], ["C", 0.6673, 0.1652, 0.0131], ["C", 0.8353, 0.5026, 0.0133], ["C", 0.0001, 0.8334, 0.0136], ["C", 0.0028, 0.3345, 0.0144], ["Si", 0.167, 0.6669, 0.0553], ["Si", 0.3336, 0.9998, 0.0556], ["Si", 0.1667, 0.1667, 0.056], ["Si", 0.3335, 0.5004, 0.0559], ["Si", 0.4998, 0.8337, 0.0556], ["Si", 0.4999, 0.3334, 0.0557], ["Si", 0.6669, 0.6668, 0.0557], ["Si", 0.8333, 0.9998, 0.0562], ["Si", 0.6664, 0.1658, 0.0555], ["Si", 0.8339, 0.5009, 0.0555], ["Si", 0.9998, 0.8329, 0.0557], ["Si", 0.0006, 0.3337, 0.0561], ["C", 0.1667, 0.5, 0.0699], ["C", 0.3333, 0.8333, 0.0699], ["C", 0.1667, 1.0, 0.0699], ["C", 0.3333, 0.3333, 0.0699], ["C", 0.5, 0.6667, 0.0699], ["C", 0.5, 0.1667, 0.0699], ["C", 0.6667, 0.5, 0.0699], ["C", 0.8333, 0.8333, 0.0699], ["C", 0.6667, 1.0, 0.0699], ["C", 0.8333, 0.3333, 0.0699], ["C", 0.0, 0.6667, 0.0699], ["C", 0.0, 0.1667, 0.0699], ["Si", 0.1667, 0.5, 0.112], ["Si", 0.3333, 0.8333, 0.112], ["Si", 0.1667, 1.0, 0.112], ["Si", 0.3333, 0.3333, 0.112], ["Si", 0.5, 0.6667, 0.112], ["Si", 0.5, 0.1667, 0.112], ["Si", 0.6667, 0.5, 0.112], ["Si", 0.8333, 0.8333, 0.112], ["Si", 0.6667, 1.0, 0.112], ["Si", 0.8333, 0.3333, 0.112], ["Si", 0.0, 0.6667, 0.112], ["Si", 0.0, 0.1667, 0.112], ["C", 0.1667, 0.6667, 0.126], ["C", 0.3333, 0.0, 0.126], ["C", 0.1667, 0.1667, 0.126], ["C", 0.3333, 0.5, 0.126], ["C", 0.5, 0.8333, 0.126], ["C", 0.5, 0.3333, 0.126], ["C", 0.6667, 0.6667, 0.126], ["C", 0.8333, 0.0, 0.126], ["C", 0.6667, 0.1667, 0.126], ["C", 0.8333, 0.5, 0.126], ["C", 0.0, 0.8333, 0.126], ["C", 0.0, 0.3333, 0.126], ["Si", 0.1667, 0.6667, 0.168], ["Si", 0.3333, 0.0, 0.168], ["Si", 0.1667, 0.1667, 0.168], ["Si", 0.3333, 0.5, 0.168], ["Si", 0.5, 0.8333, 0.168], ["Si", 0.5, 0.3333, 0.168], ["Si", 0.6667, 0.6667, 0.168], ["Si", 0.8333, 0.0, 0.168], ["Si", 0.6667, 0.1667, 0.168], ["Si", 0.8333, 0.5, 0.168], ["Si", 0.0, 0.8333, 0.168], ["Si", 0.0, 0.3333, 0.168], ["C", 1.0, 0.5, 0.1819], ["C", 0.1667, 0.8333, 0.1819], ["C", 0.0, 0.0, 0.1819], ["C", 0.1667, 0.3333, 0.1819], ["C", 0.3333, 0.6667, 0.1819], ["C", 0.3333, 0.1667, 0.1819], ["C", 0.5, 0.5, 0.1819], ["C", 0.6667, 0.8333, 0.1819], ["C", 0.5, 1.0, 0.1819], ["C", 0.6667, 0.3333, 0.1819], ["C", 0.8333, 0.6667, 0.1819], ["C", 0.8333, 0.1667, 0.1819], ["Si", 1.0, 0.5, 0.224], ["Si", 0.1667, 0.8333, 0.224], ["Si", 0.0, 0.0, 0.224], ["Si", 0.1667, 0.3333, 0.224], ["Si", 0.3333, 0.6667, 0.224], ["Si", 0.3333, 0.1667, 0.224], ["Si", 0.5, 0.5, 0.224], ["Si", 0.6667, 0.8333, 0.224], ["Si", 0.5, 1.0, 0.224], ["Si", 0.6667, 0.3333, 0.224], ["Si", 0.8333, 0.6667, 0.224], ["Si", 0.8333, 0.1667, 0.224], ["C", 0.1667, 0.6667, 0.2381], ["C", 0.3333, 0.0, 0.2381], ["C", 0.1667, 0.1667, 0.2381], ["C", 0.3333, 0.5, 0.2381], ["C", 0.5, 0.8333, 0.2381], ["C", 0.5, 0.3333, 0.2381], ["C", 0.6667, 0.6667, 0.2381], ["C", 0.8333, 0.0, 0.2381], ["C", 0.6667, 0.1667, 0.2381], ["C", 0.8333, 0.5, 0.2381], ["C", 0.0, 0.8333, 0.2381], ["C", 0.0, 0.3333, 0.2381], ["H", 0.1667, 0.6667, 0.2619], ["H", 0.3333, 0.0, 0.2619], ["H", 0.1667, 0.1667, 0.2619], ["H", 0.3333, 0.5, 0.2619], ["H", 0.5, 0.8333, 0.2619], ["H", 0.5, 0.3333, 0.2619], ["H", 0.6667, 0.6667, 0.2619], ["H", 0.8333, 0.0, 0.2619], ["H", 0.6667, 0.1667, 0.2619], ["H", 0.8333, 0.5, 0.2619], ["H", 0.0, 0.8333, 0.2619], ["H", 0.0, 0.3333, 0.2619], ["O", 0.8327, 0.1839, 0.6454], ["Zr", 0.5757, 0.9615, 0.7705], ["O", 0.4359, 0.9616, 0.744], ["Ga", 0.1391, 0.1281, 0.6756], ["O", 0.1731, 0.0039, 0.9188], ["O", 0.1829, 0.3382, 0.9636], ["Ga", 0.8312, 0.0084, 0.7138], ["Ga", 0.6631, 0.6402, 0.9365], ["O", 0.6569, 0.4984, 0.6893], ["Ga", 0.6847, 0.6787, 0.6728], ["Ga", 0.987, 0.3174, 0.6715], ["O", 0.674, 0.85, 0.9632], ["Ga", 0.3401, 0.5118, 0.939], ["Ga", 0.9585, 0.8997, 0.7745], ["O", 0.3501, 0.6687, 0.9625], ["O", 0.3087, 0.3358, 0.9129], ["O", 0.5495, 0.5449, 0.8091], ["Ga", 0.6816, 0.3298, 0.9261], ["Ga", 0.4752, 0.642, 0.7323], ["Ga", 0.8265, 0.0018, 0.8257], ["O", 0.3311, 0.1817, 0.6477], ["O", 0.1656, 0.8164, 0.8499], ["O", 0.0182, 0.6951, 0.9068], ["Ga", 0.817, 0.8449, 0.8773], ["O", 0.9912, 0.9545, 0.8526], ["Ga", 0.1349, 0.1101, 0.8299], ["O", 0.511, 0.6691, 0.9185], ["O", 0.1589, 0.4957, 0.6913], ["O", 0.6429, 0.8022, 0.6471], ["Zr", 0.1784, 0.6863, 0.891], ["O", 0.4765, 0.7743, 0.7998], ["Ga", 0.4417, 0.1944, 0.7879], ["O", 0.4921, 0.1913, 0.9117], ["Ga", 0.3714, 0.4018, 0.8286], ["O", 0.8332, 0.684, 0.9617], ["O", 0.8159, 0.6502, 0.6465], ["O", 0.6195, 0.799, 0.7523], ["O", 0.1012, 0.9319, 0.8034], ["O", 0.0012, 0.5042, 0.6465], ["O", 0.7652, 0.112, 0.7469], ["O", 0.7985, 0.8434, 0.8008], ["O", 0.3319, 0.8271, 0.6915], ["O", 0.923, 0.3479, 0.8079], ["O", 0.8781, 0.611, 0.8103], ["O", 0.1524, 0.5564, 0.8572], ["Ga", 0.0139, 0.8211, 0.9354], ["Ga", 0.9764, 0.8018, 0.7107], ["Ga", 0.2915, 0.6265, 0.7905], ["O", 0.3291, 0.6599, 0.6465], ["Zr", 0.944, 0.2243, 0.7711], ["O", 0.8595, 0.1697, 0.9644], ["Ga", 0.9851, 0.342, 0.9399], ["O", 0.0017, 0.4877, 0.9636], ["Ga", 0.1609, 0.6831, 0.671], ["O", 0.3236, 0.1575, 0.9635], ["O", 0.4816, 0.9847, 0.9613], ["O", 0.7363, 0.9459, 0.8608], ["O", 0.6489, 0.4827, 0.9134], ["O", 0.9845, 0.4586, 0.7549], ["O", 0.527, 0.9993, 0.6463], ["O", 0.4274, 0.0185, 0.7999], ["Ga", 0.838, 0.0056, 0.9404], ["Ga", 0.1746, 0.1609, 0.9402], ["O", 0.5159, 0.1773, 0.6915], ["O", 0.0174, 0.0096, 0.6465], ["Ga", 0.6736, 0.1575, 0.6734], ["O", 0.9935, 0.1647, 0.6932], ["O", 0.2115, 0.2822, 0.8545], ["O", 0.479, 0.4863, 0.6464], ["O", 0.5125, 0.4059, 0.856], ["Ga", 0.1315, 0.3082, 0.8902], ["O", 0.8385, 0.8331, 0.9172], ["Ga", 0.4969, 0.3288, 0.6711], ["O", 0.662, 0.9904, 0.6937], ["Ga", 0.9787, 0.6052, 0.7768], ["O", 0.9617, 0.2463, 0.8654], ["O", 0.9662, 0.7531, 0.7523], ["O", 0.5015, 0.5124, 0.9633], ["Ga", 0.0654, 0.3913, 0.8365], ["O", 0.7938, 0.6792, 0.8567], ["O", 0.6281, 0.3249, 0.804], ["Ga", 0.3231, 0.4907, 0.6697], ["O", 0.3604, 0.1727, 0.7488], ["O", 0.4654, 0.4836, 0.7481], ["O", 0.8319, 0.3313, 0.6899], ["O", 0.1623, 0.4759, 0.9139], ["O", 0.9984, 0.0037, 0.9635], ["Ga", 0.3497, 0.016, 0.934], ["O", 0.1602, 0.3416, 0.6464], ["Ga", 0.7701, 0.1457, 0.8853], ["Ga", 0.1383, 0.4863, 0.7321], ["O", 0.0159, 0.1726, 0.9198], ["O", 0.6597, 0.3307, 0.6458], ["O", 0.1604, 0.8401, 0.9627], ["O", 0.8317, 0.3061, 0.9132], ["O", 0.9465, 0.0257, 0.749], ["O", 0.3132, 0.3141, 0.6937], ["O", 0.1716, 0.7054, 0.7916], ["O", 0.9931, 0.6512, 0.6943], ["Ga", 0.9786, 0.7747, 0.8388], ["O", 0.4867, 0.656, 0.6914], ["O", 0.2384, 0.457, 0.8101], ["O", 0.1409, 0.3211, 0.7471], ["O", 0.8179, 0.822, 0.7004], ["O", 0.7255, 0.0792, 0.8036], ["O", 0.1461, 0.9835, 0.7026], ["Ga", 0.8259, 0.4956, 0.6742], ["O", 0.6739, 0.2007, 0.8597], ["O", 0.3573, 0.8507, 0.9121], ["O", 0.0001, 0.1335, 0.8066], ["O", 0.3116, 0.2235, 0.8091], ["O", 0.6925, 0.9993, 0.9153], ["O", 0.6668, 0.331, 0.965], ["Ga", 0.7274, 0.2423, 0.8224], ["Ga", 0.6103, 0.7132, 0.7904], ["Ga", 0.2476, 0.8799, 0.8126], ["O", 0.3067, 0.6318, 0.7482], ["Ga", 0.5026, 0.838, 0.6721], ["O", 0.1644, 0.8191, 0.6456], ["Ga", 0.4735, 0.3451, 0.8955], ["Ga", 0.5116, 0.8435, 0.934], ["Zr", 0.3526, 0.0155, 0.7122], ["Ga", 0.6823, 0.5129, 0.8307], ["Ga", 0.312, 0.3118, 0.7375]]}, "definitions": "The barrier for holes is the channel's valence edge less the insulator's, and that for electrons is the insulator's conduction edge less the channel's. By our own rule, the glass's valence edge passes over one filled level for every 20 anions, which in oxides usually puts it 0.2 to 0.7 eV under the highest, and with nitrogen can put it further. Its conduction edge passes over up to as many empty levels that are spread over fewer than ten atoms.", "run_times": ["r²SCAN and HSE06 on the channel's crystal (8 atoms): 8 s on 16 vCPUs (Intel Xeon).", "melt, quench and vibrations of the glass with PET-MAD, 6 runs (120 atoms): 2,066 to 2,532 s each on 4 vCPUs (AMD EPYC).", "r²SCAN relaxation of the glass in the DFT code, 6 runs (120 atoms): 149 to 357 s each on 16 vCPUs (AMD EPYC, Intel Xeon).", "levels of the glass in the DFT code, once with HSE06 and twice with dielectric-dependent PBE0, 6 runs (120 atoms): 392 to 522 s each on 16 vCPUs (AMD EPYC).", "melt and quench of the insulator on the channel with PET-MAD, 10 runs (292 atoms): 1,098 to 2,072 s each on 16 vCPUs (AMD EPYC).", "r²SCAN relaxation of the stack in the DFT code, 10 runs (388 atoms): 188 to 617 s each on 16 vCPUs (AMD EPYC, Intel Xeon)."]}